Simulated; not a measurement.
{"formula": "BiAsN", "space_group": "Cm", "property": "surface energy and band edges", "of": {"face": "(0 0 1)", "terminations": ["N, with N at 0.64 Å, Bi at 3.88 Å and As at 5.42 Å beneath it as cut", "Bi, with As at 1.53 Å beneath it as cut"]}, "method": {"name": "r²SCAN+rVV10 on a slab, with HSE06 for the band edges that are marked so", "program": "dft", "known_error": "In our tests on ten faces, ionisation energies were on average 0.4 eV off in HSE06 and 0.8 in r²SCAN, and up to 1.1 and 1.7 too low (MgO), and seven faces' affinities 0.3 and 0.4 eV off on average, and up to 0.9 and 1.2; the surface energy is untested."}, "notes": ["Layers, chains or molecules can stay where the learned potential left them, with forces under the limit, so the outer atoms' moves are unsure.", "The cut breaks no bond between nearest neighbours.", "The slab's two sides differ, so its energy and stress are their means, and any pair of numbers is in the order of the terminations.", "The slab is bare and stoichiometric. A learned potential (PET-OMat) chose its cut and starting positions, from which r²SCAN+rVV10 relaxed it, with its middle held. A reconstruction may have been missed.", "The remaining notes are on the crystal's structure and ground state.", "The ground state's two gaps alone don't show whether spin–orbit coupling has inverted the bands.", "Without spin–orbit coupling, the gap in r²SCAN+rVV10 of a compound of Pb, Bi or Po can be far wider than the real one, as it is in PbTe and Bi₂Te₃."], "caution": "Some of these results are doubtful; see the notes after them.", "structure": {"cell": {"a": 6.876, "b": 3.976, "c": 13.144, "beta": 103.86}, "sites": [["Bi", "2a", 0, 0, 0], ["Bi", "2a", 0.1296, 0, 0.5558], ["As", "2a", 0.2786, 0, 0.8801], ["As", "2a", 0.5181, 0, 0.676], ["N", "2a", 0.4049, 0, 0.3014], ["N", "2a", 0.5116, 0, 0.2515]], "relaxed_in": "r²SCAN+rVV10", "starting_structure": "a calculated one from the Alexandria database", "slab": {"atoms": 12, "thickness_A": 25.5, "surface_cell": {"a": 3.98, "b": 3.97, "gamma": 60.0}}}, "values": {"mean_surface_energy_J_per_m2": 0.068, "cleavage_energy_meV_per_A2": 8.5, "ionisation_energy_eV": [3.68, 3.98], "electron_affinity_eV": [3.27, 3.57], "ionisation_energy_hse06_eV": [3.69, 4.03], "electron_affinity_hse06_eV": [3.08, 3.42], "mean_tensile_surface_stress_averaged_over_directions_N_per_m": 0.0, "outer_atoms_move_out_from_slab_middle_A": [{"N": 0.18}, {"Bi": -0.01}]}, "ground_state": {"method": "r²SCAN+rVV10", "program": "dft", "energy_above_hull_meV_per_atom": 101, "magnetic_order": "none"}, "notes_on_the_results": {"notes": ["The values leave out spin–orbit coupling, which takes the crystal's gap from 0.40 to 0.33 eV, and can move both band edges. If it inverts the bands, the real face may have states that cross the gap.", "Another cut of this face gives 0.069 J/m², as the mean of its two sides.", "The remaining notes are on the crystal's structure and ground state.", "The crystal's relaxation moved far from the starting structure."]}, "run_times": {"this_property": ["The learned potential PET-OMat, first guess at the structure, which DFT may not use (6 atoms): 9 s on 4 vCPUs (Intel Xeon).", "The learned potential PET-OMat, screening and relaxations of candidate slabs (at most 128 atoms, 14 faces): 8.0 min on 16 vCPUs (AMD EPYC).", "r²SCAN+rVV10 single point, 4 runs (12 atoms, 64 k-points, cell with vacuum): 12 to 20 s each on 16 vCPUs (Intel Xeon), summing to 59 s.", "r²SCAN+rVV10 single point, 5 runs (6 atoms): from 9 s (25 k-points, cell with vacuum) to 33 s (192 k-points) on 4 vCPUs (Intel Xeon), summing to 83 s.", "r²SCAN+rVV10 relaxation in a fixed cell, 2 runs (6 atoms, 36 k-points, cell with vacuum, 7 steps): 26 s each on 4 vCPUs (Intel Xeon).", "r²SCAN+rVV10 relaxation in a fixed cell, 2 runs (12 atoms, 36 k-points, cell with vacuum, 2 steps): 11 to 16 s each on 16 vCPUs (Intel Xeon).", "r²SCAN+rVV10 single point with band energies, 2 runs (12 atoms, 64 k-points, bands at 34 k-points, cell with vacuum): 16 to 28 s each on 16 vCPUs (Intel Xeon).", "r²SCAN+rVV10 single point with band energies, 2 runs (6 atoms, bands at 1 k-point): 18 s (98 k-points) and 20 s (120 k-points) on 4 vCPUs (Intel Xeon).", "HSE06 single point with band energies (6 atoms, 98 k-points, bands at 5 k-points): 37 s on 16 vCPUs (Intel Xeon).", "HSE06 single point, 2 runs (6 atoms, 25 k-points, cell with vacuum): 16 to 18 s each on 16 vCPUs (Intel Xeon).", "Together these used 3.2 vCPU-hours.", "These runs were for 2 cuts of its faces together."]}}